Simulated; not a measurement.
{"series": "Binding of C₆H₅N₃, to give Cu(II) with n × benzotriazole, at a net charge of +2", "what_changes": "the number of ligands, n", "about": "These values are gathered from the members' own records, and the series may have further members that aren't given here. A pair of members is compared in the methods that have both. The methods disagree on it if two put it in opposite orders, each by more than any stated margin, and it's otherwise too close to tell if one is within that margin. Signs are counted likewise. A percentage is null where the mean size is within the margin. Agreement between methods doesn't show that they're right.", "quantities": [{"quantity": "log₁₀ K of binding, with 12 outer waters", "methods_and_checks": ["Single points in def2-TZVPD and SMD water, with any CCSD(T) in a local approximation (DLPNO) and near its basis limit, on B3LYP-D4's structures and vibrations of the lowest forms that a learned potential proposed, at 25 °C. Any CCSD(T) has ωB97M-V's outer waters. All methods share their arrangements, which scatter by about 6 kJ/mol a solute, so small differences between members may be chance. Against 553 binding constants that were measured, or follow from measured constants, ωB97M-V's values with 12 outer waters were 2.5 powers of ten off on average (50% of their mean size), with a mean error of +1.8. The other methods' average misses were: PBE0-D3(BJ) 3.3, r²SCAN-D4 2.9, CCSD(T) 2.5 (on 131). Between like-charged cases that differ only in the ion or the ligand, the 2741 changes were off by 67% of their measured mean size, and 92% of the 1754 of a power of ten or more had the right sign. Within one oxidation state, the 2708 changes were off by 67% of their measured mean size, and 92% of the 1736 of a power of ten or more had the right sign. The check of ωB97M-V, whose marks were 2 powers of ten, 50% and 85%, was missed."], "members": [{"member": "n = 1", "note": "[Cu(H₂O)₆]²⁺ + C₆H₅N₃ ⇌ [Cu(C₆H₅N₃)(H₂O)₅]²⁺ + H₂O. Its record lists a doubt.", "ωB97M-V": 2.4, "PBE0-D3(BJ)": 2.1, "r²SCAN-D4": 1.5}, {"member": "n = 2", "note": "[Cu(C₆H₅N₃)(H₂O)₅]²⁺ + C₆H₅N₃ ⇌ [Cu(C₆H₅N₃)₂(H₂O)₄]²⁺ + H₂O. Its record lists a doubt.", "ωB97M-V": 3.5, "PBE0-D3(BJ)": 2.7, "r²SCAN-D4": 3.8}], "agreement": {"margin": 0.5, "all methods": {"on_each_member's_sign": {"agree": 2, "disagree": 0}, "on_each_pair's_order": {"agree": 1, "disagree": 0}}, "PBE0-D3(BJ) against ωB97M-V": {"on_each_member's_sign": {"agree": 2, "disagree": 0}, "on_each_pair's_order": {"agree": 1, "disagree": 0}, "mean_difference": -0.55, "mean_absolute_difference_as_percent_of_the_mean_size": 18.6, "mean_absolute_difference_in_changes_between_members_as_percent_of_their_mean_size": 45.5}, "r²SCAN-D4 against ωB97M-V": {"on_each_member's_sign": {"agree": 2, "disagree": 0}, "on_each_pair's_order": {"agree": 1, "disagree": 0}, "mean_difference": -0.3, "mean_absolute_difference_as_percent_of_the_mean_size": 20.3, "mean_absolute_difference_in_changes_between_members_as_percent_of_their_mean_size": 109.1}}}, {"quantity": "log₁₀ K of binding, with no outer waters", "methods_and_checks": ["Single points in def2-TZVPD and SMD water, with any CCSD(T) in a local approximation (DLPNO) and near its basis limit, on B3LYP-D4's structures and vibrations of the lowest forms that a learned potential proposed, at 25 °C. Each species' form was chosen by ωB97M-V, allowing for outer waters, and so needn't be its lowest without them, or in another method. Against 553 binding constants that were measured, or follow from measured constants, ωB97M-V's values with no outer waters were 9.3 powers of ten off on average (185% of their mean size), with a mean error of +9.3. The other methods' average misses were: PBE0-D3(BJ) 10.0, r²SCAN-D4 10.1, LC-ωPBE-D3(BJ) 10.4, CCSD(T) 9.1 (on 188). Between like-charged cases that differ only in the ion or the ligand, the 2741 changes were off by 121% of their measured mean size, and 93% of the 1754 of a power of ten or more had the right sign. Within one oxidation state, the 2708 changes were off by 120% of their measured mean size, and 93% of the 1736 of a power of ten or more had the right sign. The check of ωB97M-V, whose marks were 2 powers of ten, 50% and 85%, was missed."], "members": [{"member": "n = 1", "note": "[Cu(H₂O)₆]²⁺ + C₆H₅N₃ ⇌ [Cu(C₆H₅N₃)(H₂O)₅]²⁺ + H₂O. Its record lists a doubt.", "ωB97M-V": 2.6, "PBE0-D3(BJ)": 3.3, "r²SCAN-D4": 3.4, "LC-ωPBE-D3(BJ)": 4.2}, {"member": "n = 2", "note": "[Cu(C₆H₅N₃)(H₂O)₅]²⁺ + C₆H₅N₃ ⇌ [Cu(C₆H₅N₃)₂(H₂O)₄]²⁺ + H₂O. Its record lists a doubt.", "ωB97M-V": 2.1, "PBE0-D3(BJ)": 2.4, "r²SCAN-D4": 2.4, "LC-ωPBE-D3(BJ)": 3.9}], "agreement": {"margin": 0.5, "all methods": {"on_each_member's_sign": {"agree": 2, "disagree": 0}, "on_each_pair's_order": {"agree": 0, "disagree": 0, "too_close_to_tell": 1}}, "PBE0-D3(BJ) against ωB97M-V": {"on_each_member's_sign": {"agree": 2, "disagree": 0}, "on_each_pair's_order": {"agree": 0, "disagree": 0, "too_close_to_tell": 1}, "mean_difference": 0.5, "mean_absolute_difference_as_percent_of_the_mean_size": 21.3, "mean_absolute_difference_in_changes_between_members_as_percent_of_their_mean_size": null}, "r²SCAN-D4 against ωB97M-V": {"on_each_member's_sign": {"agree": 2, "disagree": 0}, "on_each_pair's_order": {"agree": 0, "disagree": 0, "too_close_to_tell": 1}, "mean_difference": 0.55, "mean_absolute_difference_as_percent_of_the_mean_size": 23.4, "mean_absolute_difference_in_changes_between_members_as_percent_of_their_mean_size": null}, "LC-ωPBE-D3(BJ) against ωB97M-V": {"on_each_member's_sign": {"agree": 2, "disagree": 0}, "on_each_pair's_order": {"agree": 0, "disagree": 0, "too_close_to_tell": 1}, "mean_difference": 1.7, "mean_absolute_difference_as_percent_of_the_mean_size": 72.3, "mean_absolute_difference_in_changes_between_members_as_percent_of_their_mean_size": null}}}, {"quantity": "the product's shortest bond from the centre to that ligand, in Å", "methods_and_checks": ["B3LYP-D4 in C-PCM water, with no outer waters. Each species' form was chosen by ωB97M-V, allowing for outer waters, and so needn't be its lowest without them, or in another method."], "members": [{"member": "n = 1", "note": "In [Cu(C₆H₅N₃)(H₂O)₅]²⁺.", "B3LYP-D4": 1.978}, {"member": "n = 2", "note": "In [Cu(C₆H₅N₃)₂(H₂O)₄]²⁺.", "B3LYP-D4": 2.005}]}]}